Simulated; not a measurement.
{"formula": "SrS3", "space_group": "Aea2", "property": "Seebeck coefficient against doping and temperature", "of": {"carriers": "holes"}, "method": {"name": "Boltzmann equation at a constant relaxation time, on HSE06's bands with spin–orbit coupling, as our own script fitted them to its levels and r²SCAN's", "program": "The DFT code and BoltzTraP2 26.3.1", "known_error": "In our only tests with gaps over 1 eV in r²SCAN, on three oxides and TiCoSb, whose gaps reach 2.2 eV, it fell short of all 14 measured coefficients, typically by a third."}, "notes": ["BoltzTraP2 interpolated the bands from 126 k-points that symmetry leaves distinct, and misses further points near the edges by about 1 meV.", "Each mass is that of one parabolic band with as many holes and the same conductivity or Seebeck coefficient.", "The values without an axis are for grains of all orientations side by side.", "While one sign of carrier conducts, the coefficient depends on how the relaxation time changes with energy, and not on its length. The second set of values has scattering in proportion to the density of states, which in doped crystals missed measurements by more, nearly always falling short, and sometimes had the wrong sign.", "The highest power factor is sought among the dopings of 10¹⁷ to 10²¹ per cm³ that give the coefficient the carriers' own sign, and leave the Fermi level within 0.5 eV of the gap.", "Doping only moves the Fermi level in the static crystal's bands, which is crude at 10²¹ per cm³. Phonon drag and polarons are left out, and whether the crystal can be so doped or so heated isn't calculated.", "The remaining notes are on the crystal's structure and ground state.", "A real form can lie above another if it is made at high pressure or temperature. DFT can also misrank two forms, as r²SCAN puts rutile above anatase, and hcp Co above bcc.", "The gap in r²SCAN+rVV10 is typically 20 to 30% too narrow, by our tests."], "values": {"net_doping_per_cm3": [1e+18, 1e+19, 1e+20, 1e+21], "seebeck_coefficient_microvolt_per_K": {"300 K": [450, 257, 95, 24], "600 K": [543, 346, 163, 49], "900 K": [598, 401, 211, 72]}, "seebeck_coefficient_with_scattering_by_density_of_states_microvolt_per_K": {"300 K": [399, 209, 62, 7], "600 K": [489, 293, 117, 16], "900 K": [541, 344, 158, 27]}, "seebeck_coefficient_by_axis_microvolt_per_K": {"a": {"300 K": [449, 255, 94, 22], "600 K": [540, 344, 161, 46], "900 K": [595, 397, 208, 67]}, "b": {"300 K": [451, 258, 96, 25], "600 K": [543, 347, 164, 50], "900 K": [599, 402, 212, 73]}, "c": {"300 K": [452, 258, 97, 26], "600 K": [545, 348, 166, 52], "900 K": [601, 404, 214, 76]}}, "conductivity_over_relaxation_time_1e18_per_ohm_m_s": {"300 K": [0.038, 0.38, 3.6, 27], "600 K": [0.036, 0.36, 3.5, 27], "900 K": [0.034, 0.34, 3.3, 26]}, "conductivity_over_relaxation_time_by_axis_1e18_per_ohm_m_s": {"a": {"300 K": [0.043, 0.43, 4.0, 28], "600 K": [0.04, 0.4, 3.8, 28], "900 K": [0.037, 0.37, 3.5, 27]}, "b": {"300 K": [0.041, 0.41, 3.9, 30], "600 K": [0.039, 0.39, 3.7, 29], "900 K": [0.037, 0.36, 3.5, 29]}, "c": {"300 K": [0.031, 0.31, 3.0, 24], "600 K": [0.029, 0.29, 2.9, 23], "900 K": [0.028, 0.28, 2.7, 23]}}, "fermi_level_below_the_valence_band_top_eV": {"300 K": [-0.07, -0.01, 0.1, 0.42], "600 K": [-0.2, -0.08, 0.08, 0.41], "900 K": [-0.35, -0.17, 0.04, 0.4]}, "conductivity_mass_in_electron_masses": {"300 K": [0.74, 0.74, 0.78, 1.0], "600 K": [0.78, 0.79, 0.82, 1.0], "900 K": [0.83, 0.83, 0.86, 1.1]}, "seebeck_mass_in_electron_masses": {"300 K": [0.72, 0.72, 0.73, 0.81], "600 K": [0.73, 0.73, 0.75, 0.82], "900 K": [0.75, 0.75, 0.76, 0.82]}, "highest_power_factor_over_relaxation_time_1e10_W_per_m_K2_s": {"300 K": 3.4, "600 K": 9.4, "900 K": 17}, "doping_at_that_power_factor_per_cm3": {"300 K": 5e+19, "600 K": 2e+20, "900 K": 3e+20}, "seebeck_coefficient_at_that_power_factor_microvolt_per_K": {"300 K": 136, "600 K": 135, "900 K": 140}, "gap_of_these_bands_eV": 2.02}, "structure": {"cell": {"a": 6.825, "b": 8.121, "c": 7.088}, "sites": [["Sr", "4a", 0, 0, 0], ["S", "4a", 0, 0, 0.4635], ["S", "8b", 0.1394, 0.1673, 0.6405]], "relaxed_in": "r²SCAN+rVV10", "starting_structure": "a calculated one from the Materials Project"}, "ground_state": {"method": "r²SCAN+rVV10", "program": "dft", "energy_above_hull_meV_per_atom": 22, "magnetic_order": "none"}, "notes_on_the_results": {"notes": ["The bands are r²SCAN's, corrected by a fit to HSE06's own levels at 49 k-points. Near the edges the fit misses a point that is left out of it by about 2 meV, on average.", "The bands have a gap of 2.02 eV, against a gap of 1.28 eV in r²SCAN with spin–orbit coupling.", "Within 0.3 eV of their top, the valence bands have maxima at the zone-boundary point k = (0, 1, 0) (one valley). Here k is in the reciprocal axes of the conventional cell. Valleys with a barrier of under 15 meV between them count as one.", "The remaining notes are on the crystal's structure and ground state.", "Another structure of this formula, one built by analogy with a form of BaS₃, in space group P-42_1m, lies 10 meV per atom below the crystal."]}, "run_times": {"this_property": ["r²SCAN single point, 2 runs (8 atoms): 5 s (60 k-points) and 8 s (192 k-points) on 4 vCPUs.", "r²SCAN single point with band energies (8 atoms, 60 k-points, bands at 79 k-points): 7 s on 16 vCPUs (Intel Xeon).", "r²SCAN single point with band energies (8 atoms, 60 k-points, bands at 15 k-points): 7 s on 4 vCPUs (AMD EPYC 9R45).", "r²SCAN+SOC single point with band energies, 4 runs (8 atoms, 60 k-points): from 7 s (bands at 29 k-points) to 18 s (bands at 73 k-points) on 16 vCPUs (AMD EPYC), summing to 48 s.", "r²SCAN+SOC single point with band energies (8 atoms, 60 k-points, bands at 6 k-points): 18 s on 4 vCPUs (AMD EPYC).", "Gaussian-process model of a hybrid's correction to the bands, 3 runs: 1 to 2 s each on 4 vCPUs (AMD EPYC), summing to 5 s.", "HSE06+SOC single point with band energies, 2 runs (8 atoms, 45 k-points, light settings): 77 s (bands at 16 k-points) and 94 s (bands at 21 k-points) on 16 vCPUs (AMD EPYC).", "BoltzTraP2, band interpolation and Boltzmann transport (8 atoms, 10 bands, 126 irreducible k-points): 5 s on 4 vCPUs (AMD EPYC).", "BoltzTraP2, band interpolation and search for valleys (8 atoms, 10 bands, 126 irreducible k-points): 3 s on 4 vCPUs (AMD EPYC).", "Together these used 64 vCPU-minutes."]}}